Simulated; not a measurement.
{"formula": "C4H10Co2Cs2O12P4", "space_group": "P2_1/c", "property": "Bader charges", "method": {"name": "r²SCAN+rVV10, with Bader's analysis of the density", "program": "our DFT code", "known_error": "In our tests on over 100 crystals, our DFT code's and VASP's mean charges of an element differed by 0.01 e in the median, and by about 0.3 e at most, in perchlorates, where our DFT code's match a calculation with all the electrons."}, "notes": ["Sites are numbered by element in the order of the structure's list, and are given only where an element's atoms differ by 0.05 e or more.", "A Bader charge is not an oxidation state: in a salt it's usually smaller, and in an alloy it also counts how the atoms share the space.", "Our own script averages the atoms' charges, and gives any maximum of the density on a bond between two like atoms of a non-metal or metalloid to those atoms.", "The remaining notes are on the crystal's structure and ground state.", "Without a U, the gap in r²SCAN+rVV10 of a compound with moments on an open d shell can be several times too narrow.", "r²SCAN+rVV10 can choose the wrong magnetic order, or give one to a crystal that really has none."], "structure": {"cell": {"a": 8.115, "b": 9.591, "c": 10.765, "beta": 101.35}, "sites": [["Cs", "4e", 0.2425, 0.0718, 0.4154], ["Co", "4e", 0.2513, 0.7229, 0.1689], ["H", "4e", 0.0456, 0.5451, 0.6398], ["H", "4e", 0.1593, 0.0267, 0.9459], ["H", "4e", 0.2462, 0.1935, 0.717], ["H", "4e", 0.3852, 0.6216, 0.4424], ["H", "4e", 0.3962, 0.1143, 0.0512], ["C", "4e", 0.0315, 0.5124, 0.4386], ["C", "4e", 0.491, 0.5503, 0.4435], ["P", "4e", 0.0243, 0.6933, 0.3918], ["P", "4e", 0.4597, 0.0392, 0.7935], ["O", "4e", 0.0714, 0.7009, 0.2609], ["O", "4e", 0.1573, 0.2413, 0.1163], ["O", "4e", 0.1478, 0.7221, 0.9897], ["O", "4e", 0.3204, 0.1472, 0.8024], ["O", "4e", 0.3762, 0.6085, 0.7216], ["O", "4e", 0.4058, 0.5634, 0.1843]], "relaxed_in": "r²SCAN+rVV10", "starting_structure": "a measured one from the Crystallography Open Database"}, "values": {"mean_charges_e": {"Cs": 0.91, "Co": 1.41, "H": 0.18, "C": -0.68, "P": 3.66, "O": -1.53}, "charges_of_unlike_sites_e": {"H1": 0.03, "H2": 0.06, "H3": 0.67, "H4": 0.05, "H5": 0.07}, "mean_basin_volumes_Å3": {"Cs": 35.8, "Co": 11.6, "H": 4.8, "C": 10.4, "P": 3.4, "O": 17.2}}, "ground_state": {"method": "r²SCAN+rVV10", "program": "our DFT code", "energy_above_hull_meV_per_atom": 50, "magnetic_order": "antiferromagnetic"}, "run_times": {"this_property": ["Our DFT code, r²SCAN+rVV10 single point with Bader charges (68 atoms, 54 k-points, spin-polarised): 4.4 min on 16 vCPUs (AMD EPYC)."]}}